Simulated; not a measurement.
{"material": "amorphous SiO₂/largely crystalline HfO₂ with an oxide layer of 50% Ba and 50% Pa", "family": "dipole layers between amorphous silica and largely crystalline hafnia", "design": {"dopant": "Ba", "codopant": "Pa", "share": 50}, "added_cations_1e14_per_cm2": {"Ba": 3.63, "Pa": 3.63}, "method": "Learned potentials made this structure. NEP89 quenched the two films, and PET-MAD relaxed them, and then, with every mass set to 25 u, melted the middle of the stack at 5000 K, held it at 3200 K for 4.5 ps, cooled it to 1400 K in 9 ps and then to 100 K, and relaxed it. r²SCAN at 500 eV (PAW, Γ point, dipole correction) then relaxed it for up to 12 steps, towards 0.12 eV/Å. Atoms tagged 0 stayed where the potentials put them, and those tagged 2 moved as one body. The undoped stacks' and crystalline oxides' values were calculated beforehand in the DFT code, with the same PAW files. A threshold shift is the vacuum step of a blank, which is the same stack with a layer of HfO₂, less this stack's.", "check_against_measurements": "This method missed its check: for six elements, differences between mean shifts were 0.32 V off, where 0.25 was allowed and predicting no change gives 0.44. That supports a large change's direction, and not its size. The other quantities are unchecked. No measured shift was compared for Ba. No measured shift was compared for Pa.", "limits": "There is no silicon channel, gate metal or fixed charge, and the layer was put at the interface by hand. The potentials have no explicit long-range electrostatics. PET-MAD's energies favour large dipoles more than r²SCAN's do, so it probably exaggerates differences between layers. The slab's free faces can set its gap. The melt's height is fixed by an assumed volume for each oxide, which the added thickness mostly repeats.", "note": "This is one small glass. Its step scatters from glass to glass by 0.6 to 1.2 V, depending on the layer, so only the mean of many is a prediction. A state's shares are as the DFT code divides it among the atoms, and another division would give other shares.", "zero_of_the_shifts": "The blank only adds HfO₂ to HfO₂, which should shift nothing, yet its vacuum step lies 0.26 ± 0.05 V from that of the stack with no layer, for an unknown cause. So the zero of these shifts is unsure by about that much, and those from the blank were mostly more negative than the measured ones.", "threshold_shift_of_all_cells_V": {"mean": -0.665, "standard_error": 0.073, "cells": 128, "mean_from_the_stack_with_no_layer": -0.401}, "r2SCAN": {"vacuum_step_hafnia_less_silica_eV": -0.503, "slab_gap_eV": 2.896, "highest_filled_state_shares": {"O": 0.95, "Si": 0.04, "Hf": 0.0, "Ba": 0.01, "Pa": 0.0}, "lowest_empty_state_shares": {"O": 0.12, "Si": 0.0, "Hf": 0.02, "Ba": 0.0, "Pa": 0.86}, "threshold_shift_V": -0.893, "largest_force_left_eV_per_angstrom": 0.08, "dopants": {"Ba": {"effective_coordination_number": 5.05, "oxygen_bond_angstrom": 2.724, "share_of_its_oxygens_on_Si": 0.6, "share_of_its_oxygens_on_Hf": 0.25}, "Pa": {"effective_coordination_number": 4.97, "oxygen_bond_angstrom": 2.169, "share_of_its_oxygens_on_Si": 0.43, "share_of_its_oxygens_on_Hf": 0.43}}, "Si_O_Si_bridges": 40, "oxygens_on_one_Si": 16, "O_O_bonds": 0}, "structure_from_the_learned_potentials": {"cell_angstrom": [10.5, 10.5, 30.0], "elements": "O O Si O Si O O O O O Si Si O O O O O O O Si O O Si O O O O O Si O O O O Si O Si O Si O O Si O O O Si O O O Si O Si Si Si Si Si O O O O O O O O O Si Si Si Si O Si O Si O O O Hf O O O O O O O Hf Hf O O O O O Hf Hf O O O O O O Hf Hf O O Hf O Hf O O Hf Hf O Hf Hf O O Hf O Hf O O Hf O O O O O O Hf O Hf O O Hf O O O Hf O Hf Hf O O Hf Hf O Ba O Ba O O Ba O Ba O O O O O O O Pa Pa Pa O O Pa O", "tags": "1110110010000111110001001100101010111010100110110100000000110000011111112122121211122221112122111121111112211221122212222121222211221112112221121111111111111111111111", "positions_angstrom": [[10.091, 5.792, 12.065], [10.073, 3.867, 9.104], [1.279, 0.719, 9.362], [2.556, 7.418, 8.818], [0.456, 3.032, 13.603], [0.899, 2.599, 15.115], [2.048, 0.667, 7.991], [3.734, 3.728, 6.058], [1.354, 9.665, 9.888], [0.396, 8.59, 7.774], [4.088, 7.032, 8.468], [5.14, 9.681, 6.939], [4.251, 5.845, 7.381], [1.674, 3.991, 13.097], [4.564, 7.65, 12.107], [4.985, 4.013, 16.753], [0.286, 7.364, 10.113], [2.029, 6.84, 12.035], [7.866, 5.01, 7.669], [4.957, 4.532, 6.742], [5.914, 10.472, 8.141], [8.125, 10.321, 9.78], [1.022, 4.642, 8.632], [4.654, 8.32, 7.678], [3.863, 3.388, 14.573], [6.039, 8.94, 10.148], [7.579, 8.41, 7.97], [7.849, 2.363, 8.408], [3.493, 3.672, 16.127], [9.134, 9.117, 5.897], [8.809, 2.313, 10.921], [1.551, 3.405, 7.72], [6.862, 4.045, 10.032], [1.189, 8.236, 9.122], [0.458, 1.674, 12.707], [4.518, 7.431, 15.485], [7.065, 7.035, 11.691], [7.139, 3.821, 8.488], [5.767, 5.838, 18.909], [9.204, 5.132, 5.526], [0.8, 6.197, 11.149], [6.347, 9.361, 5.864], [3.873, 10.435, 6.266], [1.582, 5.152, 10.044], [5.758, 7.546, 10.962], [7.524, 7.031, 5.782], [3.262, 7.071, 14.346], [2.051, 1.542, 10.461], [2.306, 0.413, 6.408], [3.692, 2.414, 12.26], [7.704, 5.474, 6.12], [7.001, 9.549, 8.964], [0.225, 5.644, 5.913], [2.143, 3.384, 6.178], [7.676, 8.526, 6.344], [5.615, 3.677, 7.959], [6.231, 4.824, 5.714], [2.024, 1.841, 5.674], [4.972, 6.665, 9.764], [10.254, 1.205, 9.12], [0.423, 7.21, 5.457], [0.58, 5.734, 7.507], [1.295, 9.807, 5.742], [1.266, 4.502, 5.349], [0.193, 8.676, 6.182], [3.47, 6.664, 12.728], [6.214, 4.851, 15.998], [9.25, 2.492, 9.362], [7.446, 5.347, 16.987], [1.757, 1.393, 15.792], [3.97, 5.113, 12.601], [3.294, 3.708, 13.093], [9.271, 6.941, 22.816], [9.265, 0.156, 18.714], [7.521, 9.694, 24.59], [5.774, 8.405, 24.21], [3.984, 10.483, 20.894], [2.276, 4.422, 22.627], [7.529, 8.449, 20.217], [4.025, 2.011, 24.649], [9.394, 5.641, 18.946], [0.67, 0.607, 16.695], [2.95, 2.188, 16.668], [9.278, 3.163, 24.215], [0.523, 0.578, 23.116], [5.779, 4.413, 22.63], [0.527, 2.011, 24.644], [4.34, 3.224, 20.35], [0.453, 0.39, 20.976], [7.262, 3.403, 19.807], [9.272, 8.406, 24.209], [9.107, 4.363, 20.48], [4.019, 9.696, 24.584], [7.522, 7.254, 24.637], [6.109, 0.552, 18.729], [9.477, 3.539, 13.883], [4.078, 5.758, 20.972], [2.632, 7.859, 19.876], [7.523, 5.822, 23.11], [9.348, 9.516, 20.521], [5.237, 8.401, 19.003], [2.346, 5.444, 19.027], [5.829, 9.822, 20.282], [10.499, 3.125, 17.556], [2.125, 9.657, 20.538], [4.02, 7.256, 24.636], [4.023, 4.451, 24.582], [2.587, 4.108, 20.504], [0.488, 1.51, 18.803], [0.519, 9.697, 24.581], [4.021, 5.825, 23.11], [0.751, 6.817, 19.617], [9.548, 2.494, 19.904], [7.527, 2.009, 24.651], [4.024, 0.578, 23.122], [0.525, 4.452, 24.578], [3.977, 6.817, 18.849], [5.777, 9.664, 22.632], [2.274, 6.944, 22.812], [5.778, 3.16, 24.217], [2.276, 1.692, 22.828], [3.623, 7.182, 16.844], [5.773, 6.938, 22.82], [1.336, 10.015, 18.728], [2.271, 9.668, 22.626], [9.275, 4.417, 22.627], [2.276, 3.163, 24.212], [5.776, 1.688, 22.835], [1.481, 6.602, 15.919], [0.481, 8.368, 15.449], [9.274, 1.692, 22.831], [7.525, 0.575, 23.123], [1.848, 2.484, 19.744], [7.563, 5.629, 21.022], [0.338, 9.606, 12.39], [2.272, 8.408, 24.206], [7.058, 3.973, 14.951], [5.754, 4.556, 20.514], [0.522, 5.827, 23.105], [7.528, 4.45, 24.585], [9.267, 9.667, 22.63], [7.779, 1.622, 19.032], [10.438, 9.111, 17.259], [0.524, 7.256, 24.632], [4.99, 1.803, 10.182], [0.482, 8.278, 21.031], [5.647, 0.609, 16.093], [8.083, 10.3, 13.114], [5.59, 6.2, 15.324], [7.734, 4.628, 12.23], [7.606, 0.427, 20.925], [9.005, 7.762, 13.772], [2.425, 4.831, 16.212], [9.702, 8.141, 19.005], [0.518, 5.271, 20.967], [7.938, 2.201, 17.086], [5.176, 8.844, 15.349], [1.05, 7.375, 17.661], [10.261, 5.606, 15.668], [7.68, 7.123, 18.478], [2.301, 0.349, 12.443], [9.251, 0.287, 11.664], [2.507, 0.526, 14.656], [8.412, 8.334, 16.92], [9.166, 3.798, 16.2], [3.909, 10.276, 11.654]]}, "structure_after_r2SCAN": {"cell_angstrom": [10.5, 10.5, 30.0], "elements": "O O Si O Si O O O O O Si Si O O O O O O O Si O O Si O O O O O Si O O O O Si O Si O Si O O Si O O O Si O O O Si O Si Si Si Si Si O O O O O O O O O Si Si Si Si O Si O Si O O O Hf O O O O O O O Hf Hf O O O O O Hf Hf O O O O O O Hf Hf O O Hf O Hf O O Hf Hf O Hf Hf O O Hf O Hf O O Hf O O O O O O Hf O Hf O O Hf O O O Hf O Hf Hf O O Hf Hf O Ba O Ba O O Ba O Ba O O O O O O O Pa Pa Pa O O Pa O", "tags": "1110110010000111110001001100101010111010100110110100000000110000011111112122121211122221112122111121111112211221122212222121222211221112112221121111111111111111111111", "positions_angstrom": [[10.161, 5.794, 12.098], [10.075, 3.856, 9.108], [1.303, 0.718, 9.368], [2.556, 7.418, 8.818], [0.563, 3.06, 13.584], [1.025, 2.626, 15.087], [2.048, 0.667, 7.991], [3.734, 3.728, 6.058], [1.372, 9.667, 9.883], [0.396, 8.59, 7.774], [4.088, 7.032, 8.468], [5.14, 9.681, 6.939], [4.251, 5.845, 7.381], [1.77, 4.043, 13.097], [4.603, 7.697, 12.091], [5.153, 4.09, 16.722], [0.31, 7.351, 10.12], [2.092, 6.847, 12.032], [7.866, 5.01, 7.669], [4.957, 4.532, 6.742], [5.914, 10.472, 8.141], [8.102, 10.33, 9.822], [1.022, 4.642, 8.632], [4.654, 8.32, 7.678], [4.018, 3.448, 14.541], [6.042, 8.907, 10.117], [7.579, 8.41, 7.97], [7.849, 2.363, 8.408], [3.662, 3.748, 16.096], [9.134, 9.117, 5.897], [8.83, 2.306, 10.944], [1.551, 3.405, 7.72], [6.876, 4.028, 10.034], [1.189, 8.236, 9.122], [0.55, 1.718, 12.663], [4.645, 7.498, 15.469], [7.072, 6.964, 11.643], [7.139, 3.821, 8.488], [5.997, 5.861, 18.87], [9.204, 5.132, 5.526], [0.853, 6.201, 11.163], [6.347, 9.361, 5.864], [3.873, 10.435, 6.266], [1.601, 5.139, 10.043], [5.778, 7.524, 10.94], [7.524, 7.031, 5.782], [3.378, 7.099, 14.349], [2.126, 1.54, 10.43], [2.306, 0.413, 6.408], [3.728, 2.445, 12.247], [7.704, 5.474, 6.12], [7.001, 9.549, 8.964], [0.225, 5.644, 5.913], [2.143, 3.384, 6.178], [7.676, 8.526, 6.344], [5.615, 3.677, 7.959], [6.231, 4.824, 5.714], [2.024, 1.841, 5.674], [4.959, 6.643, 9.764], [10.268, 1.202, 9.177], [0.423, 7.21, 5.457], [0.58, 5.734, 7.507], [1.295, 9.807, 5.742], [1.266, 4.502, 5.349], [0.193, 8.676, 6.182], [3.539, 6.694, 12.721], [6.39, 4.956, 16.007], [9.243, 2.49, 9.376], [7.644, 5.439, 16.976], [1.929, 1.449, 15.751], [4.056, 5.153, 12.576], [3.386, 3.754, 13.081], [9.525, 7.038, 22.797], [9.488, 0.242, 18.689], [7.775, 9.79, 24.571], [6.028, 8.502, 24.191], [4.246, 10.546, 20.87], [2.53, 4.518, 22.607], [7.792, 8.544, 20.302], [4.279, 2.108, 24.63], [9.603, 5.709, 18.944], [0.876, 0.63, 16.656], [3.114, 2.256, 16.633], [9.532, 3.259, 24.195], [0.777, 0.674, 23.097], [6.033, 4.51, 22.61], [0.781, 2.108, 24.624], [4.565, 3.323, 20.327], [0.697, 0.494, 20.956], [7.504, 3.46, 19.862], [9.526, 8.502, 24.19], [9.358, 4.43, 20.474], [4.272, 9.792, 24.565], [7.776, 7.35, 24.618], [6.346, 0.6, 18.725], [9.588, 3.561, 13.896], [4.33, 5.866, 20.943], [2.881, 7.973, 19.819], [7.777, 5.919, 23.091], [9.599, 9.621, 20.523], [5.591, 8.406, 19.008], [2.59, 5.537, 19.01], [6.096, 9.883, 20.291], [10.659, 3.159, 17.495], [2.371, 9.756, 20.517], [4.274, 7.352, 24.617], [4.277, 4.547, 24.563], [2.813, 4.197, 20.486], [0.713, 1.606, 18.77], [0.773, 9.793, 24.562], [4.276, 5.921, 23.091], [1.005, 6.922, 19.614], [9.782, 2.576, 19.879], [7.781, 2.106, 24.632], [4.278, 0.674, 23.103], [0.779, 4.549, 24.558], [4.226, 6.88, 18.857], [6.031, 9.76, 22.612], [2.528, 7.04, 22.793], [6.032, 3.256, 24.198], [2.53, 1.788, 22.809], [3.798, 7.251, 16.852], [6.027, 7.034, 22.801], [1.548, 10.098, 18.715], [2.525, 9.764, 22.607], [9.529, 4.513, 22.608], [2.53, 3.26, 24.193], [6.03, 1.785, 22.816], [1.636, 6.667, 15.913], [0.63, 8.427, 15.444], [9.528, 1.789, 22.811], [7.779, 0.671, 23.104], [2.066, 2.594, 19.708], [7.813, 5.75, 20.959], [0.43, 9.688, 12.346], [2.526, 8.504, 24.186], [7.238, 4.09, 14.951], [5.99, 4.629, 20.501], [0.776, 5.923, 23.085], [7.782, 4.546, 24.566], [9.521, 9.764, 22.611], [7.996, 1.705, 19.015], [10.608, 9.178, 17.269], [0.778, 7.353, 24.613], [4.987, 1.861, 10.138], [0.751, 8.385, 21.024], [5.702, 0.703, 16.155], [8.212, 10.202, 13.146], [5.742, 6.287, 15.311], [7.822, 4.622, 12.222], [7.848, 0.528, 20.908], [9.06, 7.73, 13.97], [2.592, 4.901, 16.185], [9.9, 8.206, 19.046], [0.765, 5.367, 20.948], [8.076, 2.327, 17.09], [5.265, 8.926, 15.311], [1.229, 7.448, 17.65], [10.421, 5.669, 15.638], [7.904, 7.167, 18.606], [2.4, 0.383, 12.402], [9.303, 0.292, 11.686], [2.689, 0.614, 14.601], [8.608, 8.349, 16.975], [9.316, 3.877, 16.174], [4.025, 10.346, 11.645]]}, "run_times": ["melt and quench of 2 cells with the learned potential PET-MAD, 64 runs (166 atoms): 2,533 to 7,048 s each on 4 vCPUs (AMD EPYC, Intel Xeon).", "r²SCAN relaxation, 128 runs (166 atoms): 292 to 1,799 s each on 16 vCPUs (AMD EPYC, Intel Xeon).", "HSE06 single point, 4 runs (166 atoms): 450 to 884 s each on 16 vCPUs (AMD EPYC, Intel Xeon)."]}